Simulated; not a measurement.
{"defect": "interstitial O", "place": "0.1 Å into the amorphous SiO₂ from interface 1, the upper (001) face of Si₀.₅Ge₀.₅ under SiO₂", "stack": "HfO₂/SiO₂ on Si₀.₅Ge₀.₅(001)", "series": ["interstitial O beside site 99 in a stack of HfO₂/SiO₂ on Si(001), and in stacks of the same bonding, by the channel's share of Ge"], "model": "The clean cell has 289 atoms and is 10.9 × 10.9 Å in the plane. It repeats 16 Å of Si₀.₅Ge₀.₅, 6 Å of amorphous SiO₂, 10 Å of amorphous HfO₂ and 6 Å of amorphous SiO₂, with no vacuum. The cell is a periodic stack of 16 Å of Si₀.₅Ge₀.₅(001), at Si's r²SCAN lattice in the plane, and 10 Å of amorphous HfO₂, of about 9.5 g/cm³, with 6 Å of amorphous SiO₂ between them on each side. The alloy is ordered, and its outermost plane on each face is all Si. The channel's two faces have 24 Si–O and 4 Si–H bonds, and 2 Si–Si between their own atoms. The film has just enough oxygen to close every shell. The learned potentials NEP89 and PET-MAD melted the film and cooled it over about 160 ps, with restraints that kept the faces' chosen bonds, the layers and a small dipole, and kept it from crystallising. It was chosen from several such quenches for a clean gap and a weak field in the channel, in r²SCAN, as HfO₂/SiO₂ on Si(001), whose elements were then changed. r²SCAN made and undid 12 defects in it, to let it settle, and relaxed its atoms and its period. A real interface has many local structures, and this is only one model.", "method": "Plane-wave PAW DFT in our DFT code, with waves that fade out about a cutoff of 510 eV and end at 561, the one k-point (¼, ¼, ¼) and 0.01 eV of Gaussian smearing. The meta-GGA r²SCAN and the screened hybrid HSE06 each relaxed all the atoms, at a fixed lattice. The learned potential PET-MAD, which knows no charge, relaxed 78 starts near this site and proposed 23 forms. Rough neutral single points, and then the relaxed states' orbitals, suggested which charges could be stable with the Fermi level between about -1.6 and 2.5 eV on HSE06's scale below. No charge past ±4 was tried, nor past ±2 in a cell that differs from the clean one only by an O atom or an added H. r²SCAN relaxed the likeliest forms, and some that were built by rule, with the charge +1, 0, −1 or −2. In each charge that it held, it also relaxed any new form among the lowest two that another learned potential found from those forms and 32 or more distortions. That search had two rounds, whose starts and forms are counted together, repeats included. The second had more and other distortions, and handed up to twice as many forms to r²SCAN. HSE06 relaxed the lowest of them and further starts, with the charge +1, 0, −1 or −2. Each charge's lowest state was then solved again, in every functional, with a free spin and a search for lower electronic states. A charge counts only if it stays at the defect. Its periodic images are removed by this study's own solution of Komsa and Pasquarello's model, with a Gaussian charge and a fitted dipole between layers of calculated permittivity, lined up at the far atoms. As a check, HSE06 relaxed each state again in a cell of twice the area, without that search. A layer's band edges are calculated apart, in the same functional on a k-mesh, and lined up by the potential at its inner atoms. They are the bulk material's, and lack a thin layer's confinement, though a monolayer's are those of the lone sheet. A crystal's have r²SCAN's shift from spin–orbit coupling, which nothing else has, and a glass's lie in the tails of its bands. No energy has vibrations or temperature.", "known_errors": "Against 10 measured levels of dangling bonds at Si and SiC under SiO₂, HSE06 was 0.58 eV off on average (28% of the gap). That failed our check, as it did no better between like cases than predicting no change. On Si its +1/0 levels were on average 0.31 eV too low (28%), and its 0/−1 levels 0.13 eV too high (12%). On SiC those of a C adatom over a second-layer C, which may not be the measured centre, were 2.01 eV too high (62%). Against 46 measured levels of main-group defects in bulk crystals, placed in the middle of such stacks' channels, HSE06 gave a value for 43, and was 0.13 eV off on average (7% of the gap). That missed our marks, but beat predicting no change between like cases. Against 24 measured levels of transition metals placed likewise, HSE06 was 0.18 eV off on average (13% of the gap). That passed our check. Against 9 measured levels in insulators, which are less surely assigned, HSE06 gave a value for 7, and was 0.54 eV off on average (8% of the insulator's calculated gap), mostly too low. That missed our marks, but beat predicting no change between like cases. Against 36 measured valence offsets at insulators, HSE06 was 0.73 eV off on average (36% of their size), mostly too low. That missed our marks, but beat predicting no change between like cases. HSE06's isotropic hyperfine couplings were a median of 22% from 9 measured ones. That missed our marks, but beat predicting no change between like cases. This stack's HSE06 barrier for holes from amorphous HfO₂ into amorphous SiO₂, as a mean over its interfaces, is 0.54 eV (53%) under the median of 2 laboratories' measurements. This stack's HSE06 barrier for electrons from Si₀.₅Ge₀.₅ into amorphous SiO₂, as a mean over its interfaces, is 0.75 eV (24%) under one laboratory's measurement. A 4×4 k-mesh moved r²SCAN's formation energies of seven defects by up to 0.03 eV (about 1%) in a stack on Si that is 12 Å wide, and a Si vacancy's by 0.18 eV (about 5%) in one of 11 Å. The search for forms had one round unless the method says two, and it can miss a lower one, above all in a glass. After one round, a harder search put some charge over 0.1 eV lower in r²SCAN in 18 of 70 random defects, by 0.55 eV on average (19% of those formation energies) and up to 1.3. After two, a third round did so in 8 of 50 others, by 0.47 eV on average (23% of those formation energies) and up to 1.0. A state with fewer than two unpaired electrons had our DFT code's light search for lower electronic states, and its standard one lowered none of 180 such states. In 139 defects, VASP's r²SCAN levels on the same structures differed by 0.02 eV on average (0.8% of the first layer's HSE06 gap).", "notes": ["In charge −2 the atoms ended in different forms in HSE06 and r²SCAN, so part of their difference is one of structure.", "In HSE06's charge 0, −1 and −2 the added atom has pushed one of the stack's own over 2 Å away. The place given is the added atom's, and the trap may lie several Å from it.", "A cell of twice the area moves HSE06's energy of charge 0 by +0.19 eV and −1 by +0.22 eV, so the values aren't converged to better than that.", "The defect may have further levels in its own layer's wider gap, since a charge whose orbital lies in the bands of Si₀.₅Ge₀.₅ can't be kept on it here.", "At a level outside the gap of Si₀.₅Ge₀.₅, one of the two charges would in time give its carrier to those bands. It stays at the defect here, since this thin cell's gap is wider or its own atoms hold it."], "conventions": "Edges, levels and orbitals count from each functional's own valence edge of Si₀.₅Ge₀.₅, where that layer comes nearest to the defect. A formation energy has the Fermi level there, and exchanges atoms with O₂ molecules. Atoms keep their numbers in the clean stack. The near atoms' places count from the defect's centre, with z across the layers. Each is at its periodic image nearest that, so a bond may cross the cell's edge. An IAO charge is an atom's charge in our DFT code's intrinsic atomic orbitals. A distortion includes any shift of whole layers against each other, which so small a cell can exaggerate.", "band_edges_eV": {"HSE06": {"Si₀.₅Ge₀.₅": {"valence": 0.0, "conduction": 0.74}, "amorphous SiO₂": {"valence": -4.48, "conduction": 2.99}, "amorphous HfO₂": {"valence": -3.71, "conduction": 1.85}}, "HISS": {"Si₀.₅Ge₀.₅": {"valence": 0.0, "conduction": 0.98}, "amorphous SiO₂": {"valence": -5.01, "conduction": 3.53}, "amorphous HfO₂": {"valence": -4.17, "conduction": 2.18}}, "TASK": {"Si₀.₅Ge₀.₅": {"valence": 0.0, "conduction": 0.72}, "amorphous SiO₂": {"valence": -4.25, "conduction": 4.25}, "amorphous HfO₂": {"valence": -3.42, "conduction": 1.9}}, "r²SCAN": {"Si₀.₅Ge₀.₅": {"valence": 0.0, "conduction": 0.42}, "amorphous SiO₂": {"valence": -3.86, "conduction": 2.51}, "amorphous HfO₂": {"valence": -3.15, "conduction": 1.29}}, "G₀W₀ from HSE06, in the bulk crystal, on HSE06's scale, with no like correction to the defect's levels": {"known_error": "G₀W₀'s edges aren't shown to be better than the hybrids'. It has no vertex terms or vibrations, its gap of Si is 1.41 eV, or 26% over the 1.12 measured at room temperature, and a start from r²SCAN made seven crystals' gaps 6 to 15% narrower.", "Si₀.₅Ge₀.₅": {"valence": -0.55, "conduction": 0.43}}}, "lowest held charges as the Fermi level rises through the gap of Si₀.₅Ge₀.₅": {"HSE06": ["0"], "HISS": ["0"], "TASK": ["0"], "r²SCAN": ["0"]}, "charge_transition_levels": [{"charges": "0/−1", "eV": {"HSE06": 1.87, "HISS": 2.34, "TASK": 1.71, "r²SCAN": 1.51}, "against Si₀.₅Ge₀.₅": {"over the conduction edge": ["HSE06", "HISS", "TASK", "r²SCAN"]}, "in_HSE06": {"both_charges_can_be_the_lowest": false, "mass_weighted_distortion_angstrom_root_u": 19.8, "note": "The two charges differ in their bonds, so the distortion and any relaxation energy include that rebonding, which may have a barrier.", "from the edges of Si₀.₅Ge₀.₅, eV": {"over_valence": 1.87, "under_conduction": -1.13}, "from the edges of amorphous SiO₂, eV": {"over_valence": 6.35, "under_conduction": 1.12}, "from the edges of amorphous HfO₂, eV": {"over_valence": 5.58, "under_conduction": -0.02}, "at the fixed atoms of charge −1": {"vertical_level_eV": 0.42, "relaxation_energy_eV": 1.45}, "eV in a cell of twice the area": 1.9}}, {"charges": "0/−2", "eV": {"HSE06": 1.42, "HISS": 1.76, "TASK": 1.27, "r²SCAN": 1.32}, "against Si₀.₅Ge₀.₅": {"over the conduction edge": ["HSE06", "HISS", "TASK", "r²SCAN"]}, "in_HSE06": {"both_charges_can_be_the_lowest": true, "mass_weighted_distortion_angstrom_root_u": 20.0, "note": "The two charges differ in their bonds, so the distortion and any relaxation energy include that rebonding, which may have a barrier.", "from the edges of Si₀.₅Ge₀.₅, eV": {"over_valence": 1.42, "under_conduction": -0.68}, "from the edges of amorphous SiO₂, eV": {"over_valence": 5.9, "under_conduction": 1.57}, "from the edges of amorphous HfO₂, eV": {"over_valence": 5.12, "under_conduction": 0.43}, "eV in a cell of twice the area": 1.34}}, {"charges": "−1/−2", "eV": {"HSE06": 0.96, "HISS": 1.18, "TASK": 0.83, "r²SCAN": 1.12}, "against Si₀.₅Ge₀.₅": {"over the conduction edge": ["HSE06", "HISS", "TASK", "r²SCAN"]}, "in_HSE06": {"both_charges_can_be_the_lowest": false, "mass_weighted_distortion_angstrom_root_u": 2.0, "from the edges of Si₀.₅Ge₀.₅, eV": {"over_valence": 0.96, "under_conduction": -0.23}, "from the edges of amorphous SiO₂, eV": {"over_valence": 5.45, "under_conduction": 2.02}, "from the edges of amorphous HfO₂, eV": {"over_valence": 4.67, "under_conduction": 0.88}, "at the fixed atoms of charge −2": {"vertical_level_eV": 0.81, "relaxation_energy_eV": 0.15}, "eV in a cell of twice the area": 0.77}}], "U = E(q+1) + E(q−1) − 2E(q), in eV, by q": {"−1": {"HSE06": -0.91, "HISS": -1.16, "TASK": -0.88, "r²SCAN": -0.38}}, "charge_states": [{"charge": "0", "formation_energy_eV": {"HSE06": -3.88, "HISS": -4.19, "r²SCAN": -4.04}, "in_HSE06": {"net_spin_moment_mu_B": 0, "atoms": [{"atom": "O290", "bonds_angstrom": {"Si96": 1.616, "Si95": 1.629}, "bond_angles_degrees": [159.2], "iao_charge": -0.91}, {"atom": "Si88", "bonds_angstrom": {"O99": 1.648, "Si91": 2.306, "Si75": 2.323, "Si80": 2.353}, "bond_angles_degrees": [100.0, 102.0, 103.4, 114.0, 117.3, 120.3], "iao_charge": 0.5, "iao_charge_in_the_clean_stack": -0.16}, {"atom": "Si96", "bonds_angstrom": {"O99": 1.608, "O290": 1.616, "O107": 1.635, "Ge87": 2.428}, "bond_angles_degrees": [96.7, 103.1, 105.4, 105.5, 111.9, 133.6], "iao_charge": 1.48, "iao_charge_in_the_clean_stack": 1.1}, {"atom": "Si95", "bonds_angstrom": {"O106": 1.624, "O290": 1.629, "Ge84": 2.358, "Ge85": 2.407}, "bond_angles_degrees": [101.7, 104.2, 105.9, 110.1, 112.3, 122.4], "iao_charge": 1.11, "iao_charge_in_the_clean_stack": 1.11}, {"atom": "O99", "bonds_angstrom": {"Si96": 1.608, "Si88": 1.648}, "bond_angles_degrees": [140.3], "iao_charge": -0.92, "iao_charge_in_the_clean_stack": -0.9}], "new_bonds_angstrom": {"Si88–O99": 1.65, "Si95–O290": 1.63, "Si96–O290": 1.62}, "broken_bonds_angstrom": {"Si88–Si96": 3.06, "Si95–O99": 4.08}, "largest_move_of_a_host_atom_angstrom": {"within 5 Å": 2.71, "beyond": 0.21}, "included_correction_for_periodic_images_eV": 0.0, "near_atoms_angstrom": {"O290": [0.0, 0.0, 0.0], "Si96": [0.98, 1.28, -0.04], "Si95": [-1.23, -0.99, -0.41], "O106": [-1.92, -1.37, 1.01], "O107": [1.57, 1.42, 1.48], "O99": [2.27, 1.03, -0.97], "Ge85": [-0.11, -2.63, -1.77], "Ge87": [-0.16, 2.81, -1.54], "Ge84": [-2.89, 0.11, -1.66], "Si88": [2.83, -0.04, -2.09], "Si160": [-1.78, -2.13, 2.42], "Ge79": [-1.43, 1.41, -3.13], "Si80": [1.23, -1.3, -3.28], "Si175": [2.62, 0.79, 2.55], "O129": [2.91, -0.79, 2.27], "O97": [2.74, -2.67, -0.15], "O169": [-1.16, -1.2, 3.59], "Si91": [3.87, -1.62, -0.77], "Si75": [4.08, 1.39, -3.42]}}, "change of HSE06's formation energy in a cell of twice the area, eV": 0.19, "higher_forms_without_the_electronic_search": {"HSE06": [{"eV_higher": 0.19, "net_spin_moment_mu_B": 0, "new_bonds_angstrom": {"Ge87–O99": 1.81, "Si95–O290": 1.62, "Si96–O290": 1.62}, "broken_bonds_angstrom": {"Ge87–Si96": 3.05, "Si95–O99": 4.07}}], "r²SCAN": [{"eV_higher": 0.19, "net_spin_moment_mu_B": 0, "new_bonds_angstrom": {"Ge87–O99": 1.82, "Si95–O290": 1.63, "Si96–O290": 1.63}, "broken_bonds_angstrom": {"Ge87–Si96": 3.06, "Si95–O99": 4.09}}, {"eV_higher": 0.28, "net_spin_moment_mu_B": 0, "new_bonds_angstrom": {"Ge84–Ge85": 2.58, "Si92–O99": 1.62, "Si95–O290": 1.63, "Si96–O290": 1.64}, "broken_bonds_angstrom": {"Ge84–Si92": 4.14, "Ge85–Si95": 3.63, "Si96–O99": 3.88}}, {"eV_higher": 0.64, "net_spin_moment_mu_B": 0, "new_bonds_angstrom": {"Ge85–O290": 1.81, "Si95–O290": 1.6}, "broken_bonds_angstrom": {"Ge85–Si95": 3.06}}, {"eV_higher": 1.73, "net_spin_moment_mu_B": 0, "new_bonds_angstrom": {"Si94–O290": 1.69, "Si95–O290": 1.65}, "broken_bonds_angstrom": {"Ge84–Si95": 3.08, "Ge86–Si94": 2.84}}, {"eV_higher": 2.85, "net_spin_moment_mu_B": 0, "new_bonds_angstrom": {"Ge84–O106": 1.84, "Ge85–Ge86": 2.67, "Si94–O290": 1.62, "Si95–Si160": 2.33, "Si95–O290": 1.64}, "broken_bonds_angstrom": {"Ge84–Si95": 3.1, "Ge85–Si95": 4.03, "Ge86–Si94": 3.3, "O106–Si160": 3.32}}, {"eV_higher": 5.92, "net_spin_moment_mu_B": 0, "new_bonds_angstrom": {"Si96–O290": 1.68, "O107–O290": 1.45}, "broken_bonds_angstrom": {"Si96–O107": 2.58}}]}}, {"charge": "−1", "formation_energy_eV": {"HSE06": -2.01, "HISS": -1.85, "r²SCAN": -2.53}, "in_HSE06": {"net_spin_moment_mu_B": 1, "atoms": [{"atom": "O290", "bonds_angstrom": {"Si95": 1.627, "Si96": 1.632}, "bond_angles_degrees": [140.5], "iao_charge": -0.9}, {"atom": "Ge85", "bonds_angstrom": {"Si77": 2.394, "Si80": 2.396, "Si94": 2.414}, "bond_angles_degrees": [95.1, 102.0, 109.5], "iao_charge": -0.29, "iao_charge_in_the_clean_stack": -0.26}, {"atom": "Si95", "bonds_angstrom": {"O106": 1.603, "O290": 1.627, "O99": 1.639, "Ge84": 2.346}, "bond_angles_degrees": [91.3, 107.7, 107.9, 108.0, 118.2, 121.2], "iao_charge": 1.45, "iao_charge_in_the_clean_stack": 1.11}, {"atom": "Si96", "bonds_angstrom": {"O290": 1.632, "O107": 1.66, "Si88": 2.388, "Ge87": 2.468}, "bond_angles_degrees": [102.0, 102.5, 103.5, 107.2, 114.6, 125.4], "iao_charge": 1.08, "iao_charge_in_the_clean_stack": 1.1}, {"atom": "O99", "bonds_angstrom": {"Si95": 1.639, "Si92": 1.7}, "bond_angles_degrees": [115.8], "iao_charge": -0.93, "iao_charge_in_the_clean_stack": -0.9}], "new_bonds_angstrom": {"Si92–O99": 1.7, "Si95–O290": 1.63, "Si96–O290": 1.63}, "broken_bonds_angstrom": {"Ge85–Si95": 3.3, "Si96–O99": 3.56}, "largest_move_of_a_host_atom_angstrom": {"within 5 Å": 2.61, "beyond": 0.21}, "hirshfeld_spins": {"Ge85": 0.2, "Ge83": 0.16, "Ge84": 0.1, "Si92": 0.07}, "hyperfine_couplings_MHz": [{"atom": "Ge85", "isotope": "Ge-73", "isotropic": -88.2, "principal_values": [-110.0, -77.8, -76.8]}, {"atom": "Ge83", "isotope": "Ge-73", "isotropic": -54.2, "principal_values": [-74.7, -44.2, -43.6]}, {"atom": "Si92", "isotope": "Si-29", "isotropic": -27.4, "principal_values": [-42.0, -22.0, -18.1]}, {"atom": "Si89", "isotope": "Si-29", "isotropic": 8.2, "principal_values": [-8.8, 16.1, 17.3]}], "localised_orbitals": [{"eV": 0.52, "spin": "up", "filling": 1.0, "share_on_the_near_atoms": 0.33, "largest_shares": {"Ge85": 0.15, "Ge83": 0.13, "Ge84": 0.08, "Si92": 0.06}}, {"eV": 1.15, "spin": "down", "filling": 0.0, "share_on_the_near_atoms": 0.34, "largest_shares": {"Ge85": 0.16, "Ge83": 0.13, "Ge84": 0.08, "Si92": 0.06}}], "included_correction_for_periodic_images_eV": -0.05, "near_atoms_angstrom": {"O290": [0.01, -0.04, 0.08], "Si96": [1.16, 1.05, -0.29], "Si95": [-1.61, -0.19, 0.11], "O107": [1.89, 1.31, 1.18], "O99": [-2.24, 1.19, 0.76], "O106": [-1.98, -1.4, 1.1], "Ge85": [-0.25, -2.54, -1.75], "Ge87": [-0.05, 2.75, -1.6], "Si88": [2.58, 0.04, -1.93], "Ge84": [-2.9, 0.08, -1.83], "Ge79": [-1.37, 1.37, -3.18], "Si80": [1.2, -1.36, -3.25], "Si175": [2.72, 0.73, 2.45], "Si160": [-1.8, -2.17, 2.47], "O97": [2.69, -2.67, -0.16], "O129": [2.97, -0.86, 2.28], "Si92": [-3.44, 1.95, -0.17], "O169": [-1.18, -1.22, 3.64], "Si94": [1.53, -3.74, -0.64], "Si77": [-1.4, -4.03, -3.24]}}, "change of HSE06's formation energy in a cell of twice the area, eV": 0.22, "higher_forms_without_the_electronic_search": {"r²SCAN": [{"eV_higher": 0.91, "net_spin_moment_mu_B": 1, "new_bonds_angstrom": {"Si95–O290": 1.66, "Si96–O290": 1.73}, "broken_bonds_angstrom": {"Ge85–Si95": 3.39}}]}}, {"charge": "−2", "formation_energy_eV": {"HSE06": -1.04, "HISS": -0.67, "r²SCAN": -1.4}, "in_HSE06": {"net_spin_moment_mu_B": 0, "atoms": [{"atom": "O290", "bonds_angstrom": {"Si96": 1.629, "Si95": 1.633}, "bond_angles_degrees": [139.7], "iao_charge": -0.9}, {"atom": "Ge85", "bonds_angstrom": {"Si77": 2.397, "Si94": 2.397, "Si80": 2.403}, "bond_angles_degrees": [92.3, 99.2, 106.5], "iao_charge": -0.38, "iao_charge_in_the_clean_stack": -0.26}, {"atom": "Si95", "bonds_angstrom": {"O106": 1.613, "O290": 1.633, "O99": 1.638, "Ge84": 2.319}, "bond_angles_degrees": [90.0, 106.1, 107.7, 108.4, 118.5, 123.4], "iao_charge": 1.41, "iao_charge_in_the_clean_stack": 1.11}, {"atom": "Si96", "bonds_angstrom": {"O290": 1.629, "O107": 1.671, "Si88": 2.391, "Ge87": 2.466}, "bond_angles_degrees": [100.8, 102.6, 104.1, 108.4, 114.6, 125.1], "iao_charge": 1.07, "iao_charge_in_the_clean_stack": 1.1}, {"atom": "O99", "bonds_angstrom": {"Si95": 1.638, "Si92": 1.739}, "bond_angles_degrees": [114.2], "iao_charge": -0.94, "iao_charge_in_the_clean_stack": -0.9}], "new_bonds_angstrom": {"Si92–O99": 1.74, "Si95–O290": 1.63, "Si96–O290": 1.63}, "broken_bonds_angstrom": {"Ge85–Si95": 3.24, "Si96–O99": 3.59}, "largest_move_of_a_host_atom_angstrom": {"within 5 Å": 2.65, "beyond": 0.21}, "localised_orbitals": [{"eV": 1.0, "spin": "both", "filling": 1.0, "share_on_the_near_atoms": 0.35, "largest_shares": {"Ge85": 0.16, "Ge83": 0.13, "Ge84": 0.08, "Si92": 0.07}}], "included_correction_for_periodic_images_eV": -0.25, "near_atoms_angstrom": {"O290": [0.0, -0.01, 0.12], "Si96": [1.16, 1.06, -0.3], "Si95": [-1.62, -0.16, 0.11], "O107": [1.89, 1.32, 1.18], "O106": [-1.97, -1.38, 1.11], "O99": [-2.27, 1.2, 0.75], "Ge85": [-0.3, -2.5, -1.7], "Ge87": [-0.05, 2.76, -1.61], "Si88": [2.57, 0.04, -1.94], "Ge84": [-2.92, 0.11, -1.79], "Ge79": [-1.37, 1.35, -3.17], "Si80": [1.19, -1.4, -3.22], "Si175": [2.72, 0.75, 2.44], "Si160": [-1.8, -2.16, 2.47], "O97": [2.69, -2.67, -0.16], "O129": [2.98, -0.84, 2.29], "Si92": [-3.51, 1.93, -0.24], "O169": [-1.19, -1.21, 3.65], "Si94": [1.5, -3.72, -0.68], "Si77": [-1.36, -4.02, -3.22]}}, "change of HSE06's formation energy in a cell of twice the area, eV": 0.03, "higher_forms_without_the_electronic_search": {"HSE06": [{"eV_higher": 0.39, "net_spin_moment_mu_B": 0, "new_bonds_angstrom": {"Si94–O290": 1.76, "Si96–O290": 1.64}, "broken_bonds_angstrom": {"Ge87–Si96": 3.44}}], "r²SCAN": [{"eV_higher": 0.08, "net_spin_moment_mu_B": 0, "new_bonds_angstrom": {"Si94–O290": 1.72, "Si95–O290": 1.67}, "broken_bonds_angstrom": {"Ge84–Si95": 2.8}}, {"eV_higher": 0.2, "net_spin_moment_mu_B": 0, "new_bonds_angstrom": {"Si95–O290": 1.62, "Si251–O290": 1.78}, "broken_bonds_angstrom": {"Ge84–Si95": 3.18}}, {"eV_higher": 0.28, "net_spin_moment_mu_B": 0, "new_bonds_angstrom": {"Si91–O290": 1.76, "Si96–O290": 1.64}, "broken_bonds_angstrom": {"Ge87–Si96": 3.16}}, {"eV_higher": 0.43, "net_spin_moment_mu_B": 0, "new_bonds_angstrom": {"Si95–O290": 1.66, "Si96–O290": 1.71}, "broken_bonds_angstrom": {"Ge85–Si95": 3.09}}]}}], "to_add_to_HSE06's_formation_energies_eV": {"with O from amorphous SiO₂ that is in equilibrium with the element Si": 4.29}, "charges_tried_and_not_held": {"HSE06": {"+1": "a hole lay in the stack's own filled states, wholly or in part"}, "r²SCAN": {"+1": "a hole lay in the stack's own filled states, wholly or in part"}}, "agreement_of_the_functionals": {"formation_energies_of_one_sign": "3 of 3"}, "run_times": ["r²SCAN relaxation in our DFT code, 14 runs (289 to 290 atoms): 192 to 1,876 s each on 16 vCPUs (AMD EPYC, Intel Xeon, Intel Xeon 6975P-C).", "search of the defect's forms with the learned potential PET-MAD, 2 runs (290 atoms): 837 to 936 s each on 16 vCPUs (AMD EPYC).", "r²SCAN single point with a search for lower states in our DFT code, 4 runs (289 to 290 atoms): 392 to 4,011 s each on 32 vCPUs (AMD EPYC, AMD EPYC 9755, Intel Xeon).", "r²SCAN rough single points on the proposed forms in our DFT code, 5 runs (290 atoms): 271 to 541 s each on 16 vCPUs (AMD EPYC, Intel Xeon).", "r²SCAN relaxation in our DFT code, 8 runs (290 atoms): 346 to 1,004 s each on 32 vCPUs (AMD EPYC, AMD EPYC 9755, Intel Xeon).", "relaxations with a learned potential, and not DFT, 6 runs (290 atoms): 10 to 15 s each on one shared H100.", "r²SCAN relaxation in our DFT code, 7 runs (289 to 290 atoms): 14 to 28 s each on one H100.", "r²SCAN single point with a search for lower states in our DFT code (290 atoms): 23 s on one H100.", "HSE06 relaxation in our DFT code, 2 runs (289 to 578 atoms): 46 to 80 s each on one H200.", "HSE06 single point with a search for lower states in our DFT code (289 atoms): 80 s on one H200.", "HSE06 relaxation in our DFT code, 9 runs (290 to 579 atoms): 28 to 199 s each on one H100.", "HSE06 single point with a search for lower states in our DFT code, 6 runs (290 atoms): 69 to 349 s each on one H100.", "HISS single point with a search for lower states in our DFT code, 3 runs (290 atoms): 101 to 109 s each on one H100.", "HISS single point with a search for lower states in our DFT code (289 atoms): 98 s on one H200.", "TASK single point with a search for lower states in our DFT code, 3 runs (290 atoms): 22 to 26 s each on one H100.", "TASK single point with a search for lower states in our DFT code (289 atoms): 223 s on 32 vCPUs (AMD EPYC)."]}